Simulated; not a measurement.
{"fragment": "SiCl3N(CH3)2", "formula": "SiC2H6NCl3", "face": "NiSi₂(111)", "about": "Part of a network of reactions for the thermal atomic layer deposition of NiSi2 on itself. The slab was cut from the crystal at rev-vdW-DF2's lattice (a = 5.437 Å), and is 10.9 Å thick, with its lowest 50% of atoms held and Si outermost. In rev-vdW-DF2 it had the lowest surface energy of 18 endings of 9 low-index faces that aren't polar, each in its smallest cell, at chemical potentials midway between those of the film's equilibria with its two neighbouring solids. In rev-vdW-DF2's tests of this slab with Cl, CO and an adatom, a finer k-mesh than the energies' moved an energy of adsorption by up to 0.02 eV (2.5%), a wider cell (where the site was the same) by 0.009 eV (1.1%), and more held layers by 0.01 eV (1.2%), where the percentages are of those energies' mean size.", "method": "Plane-wave PAW DFT. rev-vdW-DF2 made the structures and vibrations, from starts that learned potentials proposed, and r²SCAN+rVV10, optB88-vdW and RPBE are single points on those structures. optB88-vdW is close kin to rev-vdW-DF2, so their agreement shows little, and RPBE has no dispersion, so it binds large fragments too weakly. A star marks what is adsorbed. Each fragment is alone in its cell on a clean face, where a film that grows is crowded and rough. Energies are electronic, with no zero-point energy unless they say so. The slab is Ni36Si72, with its lowest 54 atoms held, in a cell of 1.15 nm² by 30 Å, with a dipole correction. Its k-mesh is 2×2 shifted for structures and 3×3 shifted for energies, which are extrapolated from a Gaussian smearing of 0.2 eV. Each energy had a search for lower electronic states. rev-vdW-DF2's also tested for a magnet, and the other methods have spin only where it found one. Free molecules and solids were relaxed in rev-vdW-DF2 too, in cells and meshes of their own, and each method has one cutoff for them and the slab. Atoms count as bonded within 1.22 times the sum of their covalent radii plus 0.1 Å, and hollows of different stacking aren't told apart. Wavenumbers are with the slab held still, so by the reduced mass the stretch of a bond to one of its atoms is too low, by up to about half where that atom is much the lighter.", "search": "The learned potential PET-MAD relaxed 112 starts, which were made by bringing the free molecule down onto the face, so a form that lies behind a barrier isn't among them. It then tried 96 changes to the lowest. Another learned potential relaxed 144 more starts. DFT relaxed 5 of the proposed structures.", "known_errors": ["Against 9 binding energies of H, O and small molecules on Ru, Rh and Ir, derived from measurements, the mean absolute error was 0.33 eV (29% of the mean size) in rev-vdW-DF2, 0.49 (43%) in r²SCAN+rVV10, 0.33 (29%) in optB88-vdW and 0.29 (25%) in RPBE. In rev-vdW-DF2, all of them were too strong. RPBE's error is mostly that of NH₃ and two alkanes, which it binds too weakly or not at all. In rev-vdW-DF2, 7 differences between them of over 0.2 eV (0.61 on average) were 25% off, and 100% had the right sign. So rev-vdW-DF2 missed our pass mark (0.2 eV and 25%, with differences under 50% off and 85% right in sign). Trends between faces are barely tested. No measured case had a halogen, a precursor or a large ligand, or was on Mo or a compound.", "A random 75 early fragments were searched again, about three times as hard and from another seed. In rev-vdW-DF2 that found a state over 0.1 eV lower (3% of a mean formation energy) in 6 of them, by at most 0.8 eV. The larger ones among them had had about 50 to 65 starts on PET-MAD, where later ones have 112."], "adsorption_energy_eV": {"reaction": "SiCl3N(CH3)2(g) → SiCl3N(CH3)2*", "rev-vdW-DF2": -0.61, "r²SCAN+rVV10": -0.63, "optB88-vdW": -0.75, "RPBE": 0.34, "range": "1.09 eV, 187% of their mean size (0.14 eV without RPBE)", "signs": "differ, but only by RPBE's"}, "formation_energy_eV": {"reaction": "2 CH4(g) + NH3(g) + SiH4(g) + 3 HCl(g) → SiCl3N(CH3)2* + 6 H2(g)", "rev-vdW-DF2": -1.7, "r²SCAN+rVV10": -1.64, "optB88-vdW": -1.97, "RPBE": 0.15, "range": "2.12 eV, 155% of their mean size (0.33 eV without RPBE)", "signs": "differ, but only by RPBE's"}, "desorption": {"about": "Whole, by detailed balance with an ideal gas, assuming that every collision sticks with no barrier, on 15 sites a nm². It may react sooner. The adsorbate's atoms vibrate harmonically on a rigid slab, with imaginary modes and those under 50 cm⁻¹ raised to that, which understates the entropy of what is loosely bound.", "°C": [200, 300, 400], "rev-vdW-DF2_zero_point_change_on_adsorbing_eV": 0.02, "free_energy_of_adsorption_at_10_Pa_eV": {"rev-vdW-DF2": [0.74, 1.0, 1.27], "r²SCAN+rVV10": [0.72, 0.98, 1.25], "optB88-vdW": [0.6, 0.87, 1.13]}, "log10_rate_constant_per_s": {"rev-vdW-DF2": [11.6, 12.6, 13.2], "r²SCAN+rVV10": [11.4, 12.4, 13.1], "optB88-vdW": [10.2, 11.4, 12.2], "range": [1.4, 1.2, 1.0]}, "unbound_at_this_structure_or_too_weakly_bound_for_a_rate_in": ["RPBE"]}, "in_rev-vdW-DF2": {"bonded": "no bond to the slab", "bonds_to_the_slab_Å": "none, and the nearest contact is 3.09 Å", "own_bonds_Å": {"C1–N5": 1.47, "N5–C6": 1.47, "N5–Si10": 1.72, "Si10–Cl11": 2.04, "Si10–Cl12": 2.04, "Si10–Cl13": 2.06}, "bader_charge_e": -0.01, "bader_charges_e": {"C1": 0.31, "N5": -1.44, "C6": 0.31, "Si10": 2.92, "Cl11": -0.75, "Cl12": -0.74, "Cl13": -0.73}, "work_function_eV": {"clean": 4.74, "with_it": 4.52}, "largest_move_of_a_slab_atom_Å": 0.02, "wavenumbers_cm-1": "16 23 32 41 42 44 109 130 142 170 182 209 220 229 319 325 359 440 566 589 688 955 1042 1078 1126 1129 1249 1392 1416 1423 1436 1440 1459 2895 2897 2951 2959 3026 3027", "structure_Å": "C1 0.00 0.00 3.13; H2 -0.79 0.03 2.36; H3 -0.49 -0.13 4.12; H4 0.64 -0.87 2.93; N5 0.78 1.24 3.07; C6 -0.07 2.43 3.25; H7 -0.56 2.43 4.24; H8 -0.85 2.42 2.47; H9 0.52 3.35 3.14; Si10 2.33 1.25 3.80; Cl11 3.43 -0.32 3.08; Cl12 3.29 3.01 3.40; Cl13 2.22 1.04 5.85"}, "run_times": ["a search for a fragment's poses with the learned potential PET-MAD (121 atoms): 1,035 s on 16 vCPUs (Intel Xeon).", "relaxations with a learned potential, and not DFT (121 atoms): 40 s on one shared H100.", "rev-vdW-DF2 relaxation of a slab, 6 runs (108 to 121 atoms): 33 to 426 s each on 16 vCPUs (AMD EPYC).", "rev-vdW-DF2 single point on a slab, with a search for lower electronic states, 3 runs (108 to 121 atoms): 26 to 757 s each on 16 vCPUs (AMD EPYC, Intel Xeon).", "r²SCAN+rVV10 single point on a slab, with a search for lower electronic states, 2 runs (108 to 121 atoms): 154 to 161 s each on 16 vCPUs (AMD EPYC).", "optB88-vdW single point on a slab, with a search for lower electronic states, 2 runs (108 to 121 atoms): 47 to 143 s each on 16 vCPUs (AMD EPYC, Intel Xeon).", "RPBE single point on a slab, with a search for lower electronic states, 2 runs (108 to 121 atoms): 34 to 50 s each on 16 vCPUs (AMD EPYC).", "rev-vdW-DF2 force constants of an adsorbate by finite differences in the DFT code, 3 runs (121 atoms): 419 to 547 s each on 16 vCPUs (AMD EPYC)."]}